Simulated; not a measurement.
{"formula": "AlSiCN", "space_group": "P3m1", "property": "Pockels effect", "method": {"name": "r²SCAN perturbation theory for χ⁽²⁾, the Raman tensors, the Born charges and the vibrations at Γ, in a clamped cell at 0 K and at low optical frequency", "program": "The DFT code for χ⁽²⁾, the Raman tensors and the refractive indices for the vibrations, the Born charges and the clamped permittivity for the crystal's structure, with our own scripts for combining those by Veithen, Gonze and Ghosez's formula", "known_error": "In our tests on ten bulk crystals with gaps over 1.5 eV in r²SCAN, a main entry was typically 16% from the measured one and 0.6 to 1.3 times it, but three or four times off against films of AlN and GaN, and other entries were rougher."}, "notes": ["r is in Voigt's notation, with x along a and z along c. Symmetry gives the entries that aren't listed, and all change sign in the inverted crystal.", "Each largest value is over all polarisations of the light and directions of the field. The field's sense, which isn't given, is the one that makes r positive, and its parts' signs follow that.", "A field E changes the refractive index n by −n³rE/2.", "The remaining notes are on the crystal's structure and ground state.", "The gap in r²SCAN is typically 20 to 30% too narrow, by our tests."], "values": {"largest_r_pm_per_V": 1.29, "largest_n3r_pm_per_V": 16.0, "largest_n3r_over_the_permittivity_along_the_field_pm_per_V": 1.55, "of_the_largest_r": {"light_polarised": "along c", "field": "along c", "electrons_part_pm_per_V": 0.16, "ions_part_pm_per_V": 1.13, "clamped_permittivity_along_the_field": 10.3, "vibrations_that_give_most": [{"frequency_cm-1": 703, "part_pm_per_V": 0.97, "kinetic_energy": "41% on Si, 40% on N and 19% on C"}, {"frequency_cm-1": 548, "part_pm_per_V": 0.15, "kinetic_energy": "66% on Al and 24% on Si"}]}, "r_pm_per_V": {"r33": -1.29, "r22": 0.5, "r13": 0.27, "r51": 0.09}, "electrons_parts_pm_per_V": {"r33": -0.16, "r22": 0.54, "r13": -0.28, "r51": -0.28}, "ions_parts_pm_per_V": {"r33": -1.13, "r22": -0.04, "r13": 0.55, "r51": 0.38}, "refractive_indices_for_light_polarised": {"across c": 2.322, "along c": 2.319}}, "structure": {"cell": {"a": 3.091, "c": 5.022}, "sites": [["Al", "1a", 0, 0, 0], ["Si", "1b", "1/3", "2/3", 0.4894], ["C", "1a", 0, 0, 0.6011], ["N", "1b", "1/3", "2/3", 0.1293]], "relaxed_in": "r²SCAN", "starting_structure": "a calculated one from the Materials Project"}, "ground_state": {"method": "r²SCAN", "program": "dft", "energy_above_hull_meV_per_atom": 38, "magnetic_order": "none"}, "notes_on_the_results": {"notes": ["The electrons' response keeps r²SCAN's own gap, which is about 4.2 eV on its k-mesh, though a mesh can miss the band edges. The cell is clamped, as above its acoustic resonances, so the part that a piezoelectric strain adds is left out.", "The product n³r is largest for about the same light and field as r.", "The ratio of n³r to the clamped permittivity along the field is largest for about the same light and field as r.", "The structure was relaxed with older ones. The vibrations and the Born charges have the older ones too."]}, "run_times": {"this_property": ["r²SCAN DFPT Γ-point phonons, permittivity and Born charges with their ground state (4 atoms, 243 k-points, further k-points of its own for the field's response): 14 s on 4 vCPUs (AMD EPYC).", "r²SCAN DFPT Raman tensors and χ⁽²⁾ with their ground state (4 atoms, 75 k-points, further k-points of its own for the field's response): 17 s on 16 vCPUs (Intel Xeon).", "Together these used 5.4 vCPU-minutes."]}}